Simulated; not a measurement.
{"formula": "BaMn2P2", "space_group": "I4/mmm", "property": "relaxed structure and ground state", "method": {"name": "RPBE", "program": "dft", "in_general": "The crystal is relaxed with density functional theory in a plane-wave PAW code, using RPBE, a GGA functional, with spin. DFT starts from a learned potential's guess (PET-MAD or PET-OMat) where that lies near the starting structure, and from the starting structure too where the guess goes far. A few collinear magnetic orders are tried wherever a moment survives, and the relaxation keeps the starting symmetry unless such an order lowers it. All this is at 0 K, for perfectly ordered crystals, without zero-point energy, spin–orbit coupling, a Hubbard U or long-range dispersion forces."}, "structure": {"cell": {"a": 4.021, "c": 13.063}, "sites": [["Ba", "2a", 0, 0, 0], ["Mn", "4d", 0, 0.5, 0.25], ["P", "4e", 0, 0, 0.3518]], "relaxed_in": "RPBE", "starting_structure": "a measured one from the Crystallography Open Database", "before_relaxation": {"space_group": "I4/mmm", "cell": {"a": 4.037, "c": 13.061}, "sites": [["Ba", "2a", 0, 0, 0], ["Mn", "4d", 0, 0.5, 0.25], ["P", "4e", 0, 0, 0.357]]}}, "values": {"volume_Å3_per_atom": 21.12, "density_g_per_cm3": 4.86, "formation_energy_eV_per_atom": -0.814, "band_gap_eV": 0.13, "least_direct_gap_eV": 0.2, "magnetic_order": "antiferromagnetic", "net_spin_moment_μB_per_formula_unit": 0.0, "largest_atomic_spin_moment_μB": 3.21}, "measured": ["The calculation began from the structure of COD 7221162 (Zeitschrift fuer Naturforschung, Teil B. Anorganische Chemie, Organische Chemie (33,1978-41,1986) 35 141 1980)."], "notes_on_the_results": {"notes": ["Relaxed BaMn₂P₂: space group I4/mmm, 5 atoms in the primitive cell, 21.12 Å³ per atom, 4.86 g/cm³", "Neighbours: Ba has 8 P at 3.44 Å [BaP₈ cube]. Mn has 4 P at 2.41 Å and 4 Mn at 2.84 Å [MnP₄ tetrahedron]. P has 4 Mn at 2.41 Å and 4 Ba at 3.44 Å. The shortest Ba–Mn distance is 3.83 Å.", "Formation energy: −0.814 eV per atom, from bcc Ba (space group Im-3m), α-Mn (space group I-43m, taken as ferrimagnetic, unlike the real metal) and black P (space group Cmce; measured enthalpies usually start from red P or else from white P, which lies higher).", "Magnetism: antiferromagnetic, with no net moment. Spins are opposed in all of the Mn–Mn pairs at 2.84 Å and in none at 4.02 Å. The spins form alternating (101) layers, 1.9 Å apart. The moments within atomic spheres, whose radii are about 0.4 of each atom's shortest bond and so grow with it, are Mn ±3.21 μB.", "This is the lowest state found from 21 collinear starts. On one structure close to the final one, rougher runs with fewer k-points give the states these energies in meV per Mn, by the share of Mn–Mn pairs that are opposed: this order (all at 2.84 Å and all at 6.53 Å), −348; all at 2.84 Å and none at 6.53 Å, −326; half at 2.84 Å and none at 6.53 Å, −198; half at 2.84 Å and half at 6.53 Å, −165; parallel (2.1 μB on Mn), 0. With each relaxed and with the full k-points, this state lies 155 meV per Mn below parallel spins. The list leaves out further states, from +3.9 up.", "Band gap (RPBE): 0.13 eV, indirect, from a point near k = (0.04, 0.04, 0) to a point near k = (0, 0, 0.5). At their nearest, the two edges' k-points lie 0.25 Å⁻¹ apart. The least direct gap is 0.20 eV, at a point near k = (0, 0, 0.53). Here k is in the reciprocal axes of the conventional cell."]}, "run_times": {"this_calculation": ["The learned potential PET-OMat, first guess at the structure, which DFT may not use (5 atoms): 7 s on 4 vCPUs (AMD EPYC).", "RPBE single point, 27 runs: from 3 s (5 atoms, 400 k-points, light settings) to 10 s (10 atoms, 144 k-points, spin-polarised, light settings) on 4 vCPUs (AMD EPYC), summing to 2.5 min.", "RPBE single point, 2 runs (spin-polarised, light settings): 6 s (20 atoms, 128 k-points) and 7 s (10 atoms, 288 k-points) on 16 vCPUs (AMD EPYC).", "RPBE relaxation, 3 runs (5 atoms, 400 k-points, spin-polarised): from 8 s to 11 s (both of those: 6 steps) on 4 vCPUs (AMD EPYC), summing to 28 s.", "RPBE relaxation, 2 runs (10 atoms, spin-polarised, 6 steps): 9 s (196 k-points) and 9 s (200 k-points) on 16 vCPUs (AMD EPYC).", "RPBE single point with band energies, 2 runs (5 atoms, 400 k-points, spin-polarised): 7 s (bands at 19 k-points) and 15 s (bands at 128 k-points) on 4 vCPUs (AMD EPYC).", "Together these used 22 vCPU-minutes."]}}